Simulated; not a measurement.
{"formula": "FeRh", "space_group": "Pm-3m", "property": "dilute substitutional solute", "of": {"solute": "Pd"}, "method": {"name": "r²SCAN supercell, relaxed in a fixed cell and corrected for its strain", "program": "dft", "known_error": "In pure non-magnetic metals, plain r²SCAN missed 22 measured heats of solution by 0.13 eV on average and up to 0.5, 32 changes of volume by 0.6 Å³ and up to 3.8, with transition metals' the worst, and 18 bindings with a vacancy by 0.07 eV and up to 0.2, and all three heats at saturation were 0.3 to 0.7 eV too high; no compound was checked; no magnet was checked in this functional."}, "notes": ["One atom of Pd took the place of one of Fe or Rh in a ferromagnetic supercell of 64 atoms that repeats every 10.4 Å, and the atoms were relaxed in the fixed cell. Each of two unlike sites was calculated.", "The remaining notes are on the crystal's structure and ground state.", "r²SCAN can give a metal moments that are too large, or that the real one lacks, and can choose the wrong order."], "caution": "The crystal's structure or ground state is in some doubt; see the notes after the results.", "structure": {"cell": {"a": 2.992}, "sites": [["Fe", "1a", 0, 0, 0], ["Rh", "1b", 0.5, 0.5, 0.5]], "relaxed_in": "r²SCAN", "starting_structure": "a measured one from the Crystallography Open Database"}, "values": {"replaces": "Fe", "heat_of_solution_from_its_element_eV": -0.06, "chemical_potential_of_the_replaced_atom_for_that_heat_from_its_element_eV": -0.46, "heat_of_solution_at_saturation_eV": 0.01, "change_of_volume_Å3_per_solute_atom": 3.8, "solute_moment_μB": 0.3}, "ground_state": {"method": "r²SCAN", "program": "dft", "energy_above_hull_meV_per_atom": 0, "magnetic_order": "ferromagnetic"}, "notes_on_the_results": {"notes": ["Its heat of solution on Fe is −0.06 eV, counted from fcc Pd (space group Fm-3m, ferromagnetic in r²SCAN, unlike the real metal; the moments lower that metal by about 10 meV per Pd atom), so dissolving it gives off heat. That is for the growth of the host that favours the solute most, with a chemical potential, counted from the element at 0 K, of −0.46 eV for Fe, in equilibrium with solid FeRh₇ from Alexandria. The heat would be 0.20 eV on Rh, in the growth that favours each. So those differences needn't be site preferences. The Pd prefers the site of Fe to that of Rh by 0.56 eV where the host is grown poorest in Fe, and the site of Rh to that of Fe by 0.05 eV where it is poorest in Rh. At saturation the heat on Fe is 0.01 eV, with chemical potentials, counted from the elements at 0 K, of −0.07 eV for Pd and −0.46 eV for Fe, in equilibrium with solid FeRh₇ from Alexandria and solid Fe₂Pd₇ (structure by analogy). That heat depends on how stable solid FeRh₇ and solid Fe₂Pd₇ really are, for which only a predicted structure was used. With little or no cost even then, it may dissolve far beyond the dilute limit, or form a compound that isn't listed.", "With the Pd on Fe, relaxing moves the nearest atoms: 8 Rh by 0.09 Å outwards; 6 Fe by 0.07 Å inwards. The Pd stays on the site, and as nearest neighbours has 8 Rh at 2.68 Å and 6 Fe at 2.92 Å. By the cell's stress and the host's bulk modulus, each atom of Pd would swell the crystal by 3.8 Å³, or 29% of a mean atom's volume. The Pd has a moment of 0.26 μB, along the host's. It changes the crystal's net moment by −2.81 μB.", "On Rh the Pd would change the volume by +1.1 Å³, has a moment of 0.31 μB along the host's, and has 8 Fe at 2.61 Å and 6 Rh at 2.98 Å.", "No site between the atoms was calculated. Each cell was relaxed again after the Pd had been pushed 0.3 Å off its place, so that no symmetry could hold it. That gained no more than 0.02 eV. A lower form may still have been missed. Zero-point motion and the entropy of vibrations are left out.", "The remaining notes are on the crystal's structure and ground state.", "The ground state leaves out spin–orbit coupling, which is strong on Rh, and can change or remove the moments, and with them the order and any gap."]}, "run_times": {"this_property": ["Choice of a supercell: 3 s on 16 vCPUs (AMD EPYC).", "r²SCAN single point, 3 runs (2 atoms, 6,912 k-points, spin-polarised): 6 to 14 s each on 4 vCPUs (Intel Xeon), summing to 29 s.", "r²SCAN single point, 6 runs (64 atoms, spin-polarised): from 24 s (3×3×3 k-mesh) to 4.0 min (6×6×6 k-mesh) on 16 vCPUs (Intel Xeon), summing to 7.6 min.", "r²SCAN relaxation in a fixed cell, 6 runs (64 atoms, 3×3×3 k-mesh, spin-polarised): from 31 s (2 steps) to 6.9 min (5 steps) on 16 vCPUs (Intel Xeon), summing to 15 min.", "Together these used 6.1 vCPU-hours.", "Its runs, timed or not, include those on the perfect crystal, but not any shared ones behind its elements' energies and its competing phases."]}}